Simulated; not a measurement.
{"formula": "HfNiSi", "space_group": "F-43m", "property": "phonon spectrum", "method": {"name": "harmonic phonons by finite displacements in r²SCAN", "program": "The DFT code for the forces and phonopy 4.13 for the interpolation, with our own scripts for the force constants and sums", "known_error": "In our tests of r²SCAN on insulators without moments, the highest optical frequency at Γ, without any longitudinal shift, was typically 1.3% from the measured one (91 crystals) and the entropy at 298 K 1.2% (62), with nine in ten within about 6 and 4%, but one soft polar mode was 30% too low."}, "notes": ["The force constants are from frozen waves at 6 distinct wavevectors, on a superlattice that is at least 11 Å across.", "The LO–TO splitting is from Born charges and ε∞ found by perturbation theory with r²SCAN.", "The optical frequencies at Γ are without the shift of the longitudinal modes.", "The sums over the modes are given whether or not the crystal survives to each temperature, and leave out anharmonicity and thermal expansion.", "An instability between the calculated wavevectors could be missed, as could a weak one to a uniform strain.", "The Debye temperature is that of a Debye spectrum with the same mean frequency, and can lie far from the usual one, which rests on the sound waves.", "The dispersion's lines are in the reciprocal axes of the conventional cell, and run from Γ up to the wave that doubles the primitive cell. A point with * is interpolated, which is least sure for the lowest branches, and can make a real mode imaginary. At ζ = 0 the longitudinal modes have their shift for that direction.", "The values leave out spin–orbit coupling.", "The remaining notes are on the crystal's structure and ground state.", "In an intermetallic compound, boride, carbide or silicide of a transition metal, the gap in r²SCAN can be too wide as well as too narrow."], "caution": "The crystal's structure or ground state is in some doubt; see the notes after the results.", "structure": {"cell": {"a": 5.753}, "sites": [["Hf", "4a", 0, 0, 0], ["Ni", "4c", 0.25, 0.25, 0.25], ["Si", "4b", 0.5, 0.5, 0.5]], "relaxed_in": "r²SCAN", "starting_structure": "a guess, made by putting other elements into another crystal's structure, and relaxing or resizing it with learned potentials"}, "values": {"has_imaginary_modes": false, "highest_frequency_cm-1": 350, "optical_frequencies_at_gamma_cm-1": [244, 244, 244, 307, 307, 307], "highest_longitudinal_frequency_at_gamma_cm-1": 319, "frequencies_at_zone_boundary_cm-1": {"L": [109, 109, 167, 233, 233, 252, 315, 315, 334], "X": [113, 113, 123, 231, 231, 257, 321, 321, 350]}, "dispersion_cm-1": {"(ζ, 0, 0)": {"ζ = 0": [0, 0, 0, 244, 244, 265, 307, 307, 319], "ζ = 1/4*": [45, 45, 77, 243, 243, 260, 308, 308, 323], "ζ = 1/2": [81, 81, 124, 239, 239, 252, 313, 313, 335], "ζ = 3/4*": [105, 105, 130, 234, 234, 254, 319, 319, 346], "ζ = 1": [113, 113, 123, 231, 231, 257, 321, 321, 350]}, "(ζ, ζ, 0)": {"ζ = 0": [0, 0, 0, 244, 244, 265, 307, 307, 319], "ζ = 1/4*": [61, 64, 104, 241, 242, 259, 311, 311, 323], "ζ = 1/2": [104, 106, 151, 234, 240, 248, 316, 324, 329], "ζ = 3/4*": [115, 116, 137, 231, 237, 249, 319, 326, 342], "ζ = 1": [113, 113, 123, 231, 231, 257, 321, 321, 350]}, "(ζ, ζ, ζ)": {"ζ = 0": [0, 0, 0, 244, 244, 265, 307, 307, 319], "ζ = 1/8*": [39, 39, 69, 243, 243, 263, 308, 308, 320], "ζ = 1/4*": [74, 74, 125, 240, 240, 259, 312, 312, 324], "ζ = 3/8*": [99, 99, 158, 235, 235, 254, 314, 314, 330], "ζ = 1/2": [109, 109, 167, 233, 233, 252, 315, 315, 334]}}, "density_of_states": {"bin_width_cm-1": 20, "percent_of_modes": [0, 0, 1, 2, 4, 14, 6, 6, 0, 0, 0, 20, 13, 0, 0, 15, 16, 2]}, "mean_frequency_cm-1": 226, "mean_frequency_by_element_cm-1": {"Hf": 139, "Ni": 229, "Si": 311}, "debye_temperature_of_the_mean_frequency_K": 434, "widest_gap_cm-1": 64, "branch_groups": [{"branches": 3, "range_cm-1": [0, 167], "kinetic_energy_percent": {"Hf": 84, "Ni": 12}}, {"branches": 3, "range_cm-1": [231, 265], "kinetic_energy_percent": {"Ni": 82, "Hf": 13}}, {"branches": 3, "range_cm-1": [307, 350], "kinetic_energy_percent": {"Si": 91}}], "zero_point_energy_meV_per_atom": 42.1, "vibrational_free_energy_meV_per_atom": {"50 K": 42, "100 K": 40, "200 K": 26, "298 K": 4, "600 K": -108, "1000 K": -314}, "vibrational_entropy_J_per_K_mol_atoms": {"50 K": 1.7, "100 K": 7.0, "200 K": 18.1, "298 K": 26.5, "600 K": 43.0, "1000 K": 55.5}, "isochoric_heat_capacity_J_per_K_mol_atoms": {"50 K": 4.2, "100 K": 11.7, "200 K": 19.7, "298 K": 22.3, "600 K": 24.3, "1000 K": 24.7}, "isochoric_specific_heat_at_298_K_J_per_g_K": 0.253, "mean_on_site_force_constant_N_per_m": {"Hf": 240, "Ni": 190, "Si": 164}, "rms_displacement_along_one_axis_at_298_K_Å": {"Hf": 0.058, "Ni": 0.063, "Si": 0.065}, "rms_displacement_along_one_axis_at_0_K_Å": {"Hf": 0.028, "Ni": 0.037, "Si": 0.045}}, "ground_state": {"method": "r²SCAN", "program": "dft", "energy_above_hull_meV_per_atom": 64, "magnetic_order": "none"}, "notes_on_the_results": {"notes": ["The zone's boundary is listed only where a wave doubles the cell. The softest mode there has 80% of its kinetic energy on Hf and 19% on Ni, and moves the atoms mostly across the wavevector. Hf moves furthest.", "The remaining notes are on the crystal's structure and ground state.", "The crystal lies 64 meV per atom above another structure of this formula, one from the Materials Project in space group Pnma."]}, "run_times": {"this_property": ["r²SCAN single point, 3 runs (3 atoms, 12×12×12 k-mesh): 12 to 54 s each on 4 vCPUs (Intel Xeon), summing to 2.0 min.", "r²SCAN single point, 12 runs: from 27 s (6 atoms, 864 k-points) to 1.7 min (12 atoms, 432 k-points) on 16 vCPUs (Intel Xeon), summing to 12 min.", "r²SCAN DFPT permittivity and Born charges with their ground state (3 atoms, 8×8×8 k-mesh, further k-points of its own for the field's response): 15 s on 4 vCPUs (Intel Xeon).", "phonopy, phonon spectrum and thermal properties from given force constants (3 atoms): 1 s on 4 vCPUs (AMD EPYC).", "phonopy, phonon density of states from given force constants (3 atoms): 1 s on 4 vCPUs (AMD EPYC).", "phonopy, phonon dispersion from given force constants (3 atoms): 1 s on 4 vCPUs (AMD EPYC).", "Together these used 3.3 vCPU-hours."]}}